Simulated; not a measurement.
{"material": "Y2MgCu2", "space_group": "P4/mbm (127)", "method": "Plane-wave PAW DFT in our DFT code, on a perfect, fully ordered crystal, which may really be disordered, or stable only at another pressure or temperature. The main method, r²SCAN, relaxed it at 0 K within its space group, and searched its primitive cell for a lower electronic or magnetic state. Its Fermi surface is in r²SCAN, PBEsol, LAK (the meta-GGA of Lebeda, Aschebrock and Kümmel), HSE06 and r²SCAN with spin–orbit coupling, all from that structure and any moments, with no further search. Spin–orbit coupling is left out unless it's named. The interpolated bands were cut into sheets at a row of energies, for a thermal mean at 295 K, and Chambers's formula was summed over the electrons' semiclassical orbits on them, without magnetic breakdown. Except in any section on phonons, the scattering isn't calculated. Every state is assumed to have either the same mean free path λ or the same relaxation time, whose size then cancels from the weak-field Hall coefficient. In r²SCAN, PBEsol, LAK, HSE06 and r²SCAN with spin–orbit coupling the sheets are the program's coarser ones, since the run with the usual ones failed. The Hall tensors for assumed scattering in r²SCAN, PBEsol, LAK, HSE06 and r²SCAN with spin–orbit coupling, at 295 K, and any bands' parts of them, come instead from further runs, in which our own code summed the weak-field limit of Chambers's formula over the sheets' triangles, with no orbits. Those sheets were cut at the usual accuracy. In PBEsol and r²SCAN with spin–orbit coupling that sum took a denser row of energies, since its terms change sharply with energy.", "definitions": "The Hall tensor R is that of E = (R B) × J, and is negative for electrons. Its mean is a third of its trace. The Hall density is 1/|eR|, from that mean, and counts the carriers only for a single round pocket. ρλ is the resistivity times an equal path, and its mean is that of the mean conductivity. The Hall mobility is the size of the mean R over the mean resistivity, so in an anisotropic metal it mixes directions. It's left out where the anisotropy is extreme, or puts it above the mobility for every choice of axes. The ballistic conductance is per area of the named plane. x lies along a, y in the plane of a and b, and z at right angles to both.", "tests": "Our tests, as shares of a Hall tensor's largest component (or of 0.5e-10 m³/C, if that is more), for assumed scattering: in the main method, finer meshes and sheets moved about 4,000 metals' tensors at 0 K by a median 0.3%, about one in 100 by over 10%, and the worst by 56%. Our own sum over the triangles stands in for the orbits where the usual sheets failed, where ρλ differs over tenfold between directions, or where the tensors at 0 and 295 K lie very far apart. In PBEsol, VASP with BoltzTraP2 repeated 131 cells of up to 8 atoms within a median 2.5% for equal paths and 5% for equal times, though a tenth were over about 20% off, and the worst 73%. The finer settings moved the mean transverse magnetoresistance at 100 T nm by a median 0.3% of itself and up to 20%, where it's over 0.001%. HSE06's k-mesh is twice as coarse as the others', and neither it nor the phonons' meshes were tested.", "lab_check": "Our Hall coefficients missed their lab check, which was fixed beforehand for equal paths. In 15 nonmagnetic compounds at room temperature, two of them silicides and none an aluminide, the main method's differed from the measured ones by a median 59%, with one sign wrong, and 5 of 14 elements' signs were wrong too. For equal times the compounds' differed by 57%, with no sign wrong. With the phonons' own scattering they differed by 39%, with no sign wrong, in the 14 that gave a value. Most of the measurements are of films or were read off figures, and three doubtful ones were left out. Other studies of three of our worst misses, which we looked for only afterwards, differ from those used by up to tenfold and lie nearer to ours, so these figures may overstate our errors up to twofold.", "doubts": ["Some of these results are doubtful; see the notes after them."], "with_the_phonons'_scattering": "Its phonons weren't calculated, so its stability is unchecked too.", "Hall_coefficient_at_295_K_for_assumed_scattering_1e-10_m3_C": {"r²SCAN": {"equal_mean_free_paths": {"field along a": -0.515, "field along c": 0.409, "mean": -0.207}, "equal_relaxation_times": {"field along a": 0.473, "field along c": 0.852, "mean": 0.599}}, "PBEsol": {"equal_mean_free_paths": {"field along a": -0.097, "field along c": 0.319, "mean": 0.042}, "equal_relaxation_times": {"field along a": 0.696, "field along c": 0.866, "mean": 0.753}}, "LAK": {"equal_mean_free_paths": {"field along a": -0.736, "field along c": 0.221, "mean": -0.417}, "equal_relaxation_times": {"field along a": 0.19, "field along c": 0.789, "mean": 0.39}}, "HSE06": {"equal_mean_free_paths": {"field along a": -0.781, "field along c": 0.638, "mean": -0.308}, "equal_relaxation_times": {"field along a": 0.407, "field along c": 0.988, "mean": 0.6}}, "r²SCAN with spin–orbit coupling": {"equal_mean_free_paths": {"field along a": -0.341, "field along c": 0.259, "mean": -0.141}, "equal_relaxation_times": {"field along a": 0.669, "field along c": 0.917, "mean": 0.751}}}, "its_mean_for_equal_paths": {"sign": "It's within 0.05e-10 m³/C of zero in at least one method, so its sign is unsure.", "range_across_methods_1e-10_m3_C": 0.459, "as_percent_of_their_mean_size": 210.0, "equal_times_give_the_opposite_sign_in": ["r²SCAN", "LAK", "HSE06", "r²SCAN with spin–orbit coupling"]}, "by_band_in_r²SCAN_for_equal_paths": {"about": "The bands near the Fermi level, upwards in energy, but for those with next to no part. Two that a screw axis sticks together on a face of the zone count as one.", "bands": [{"percent_of_the_conductivity": 55.2, "part_of_the_mean_Hall_coefficient_1e-10_m3_C": 1.32}, {"percent_of_the_conductivity": 27.7, "part_of_the_mean_Hall_coefficient_1e-10_m3_C": -0.066}, {"percent_of_the_conductivity": 17.1, "part_of_the_mean_Hall_coefficient_1e-10_m3_C": -1.46}]}, "magnetoresistance": {"about": "The rise of the resistivity in a field, in % and to no finer than 0.001, for equal paths. It depends only on the field times the path. A mean is over fields and currents along x, y and z. These values have no lab check.", "transverse_mean": {"r²SCAN": {"100 T nm": 2.5, "1000 T nm": 45.0}, "PBEsol": {"100 T nm": 2.7, "1000 T nm": 51.0}, "LAK": {"100 T nm": 2.0, "1000 T nm": 39.0}, "HSE06": {"100 T nm": 2.7, "1000 T nm": 46.0}, "r²SCAN with spin–orbit coupling": {"100 T nm": 3.2, "1000 T nm": 59.0}}, "longitudinal_mean": {"r²SCAN": {"100 T nm": 1.2, "1000 T nm": 16.0}, "PBEsol": {"100 T nm": 1.3, "1000 T nm": 17.0}, "LAK": {"100 T nm": 1.0, "1000 T nm": 14.0}, "HSE06": {"100 T nm": 1.2, "1000 T nm": 16.0}, "r²SCAN with spin–orbit coupling": {"100 T nm": 1.1, "1000 T nm": 14.0}}, "in_r²SCAN_at_100_T_nm": {"field along x": {"current along x": 1.6, "current along y": 2.9, "current along z": 1.8}, "field along y": {"current along x": 2.9, "current along y": 1.6, "current along z": 1.8}, "field along z": {"current along x": 2.8, "current along y": 2.8, "current along z": 0.56}}}, "Fermi_surface": {"r²SCAN": {"rho_lambda_1e-16_ohm_m2": {"along a": 12.1, "along c": 11.2, "mean": 11.8}, "mean_speed_1e5_m_s": 3.9, "ballistic_conductance_1e15_S_m2": {"(001)": 0.597, "(100)": 0.613, "(110)": 0.602, "(101)": 0.649, "(111)": 0.656}}, "PBEsol": {"rho_lambda_1e-16_ohm_m2": {"along a": 12.0, "along c": 13.0, "mean": 12.3}, "mean_speed_1e5_m_s": 3.55, "ballistic_conductance_1e15_S_m2": {"(001)": 0.531, "(100)": 0.605, "(110)": 0.592, "(101)": 0.589, "(111)": 0.602}}, "LAK": {"rho_lambda_1e-16_ohm_m2": {"along a": 12.5, "along c": 10.1, "mean": 11.6}, "mean_speed_1e5_m_s": 4.05, "ballistic_conductance_1e15_S_m2": {"(001)": 0.638, "(100)": 0.599, "(110)": 0.591, "(101)": 0.685, "(111)": 0.688}}, "HSE06": {"rho_lambda_1e-16_ohm_m2": {"along a": 12.1, "along c": 10.9, "mean": 11.7}, "mean_speed_1e5_m_s": 4.51, "ballistic_conductance_1e15_S_m2": {"(001)": 0.601, "(100)": 0.611, "(110)": 0.602, "(101)": 0.656, "(111)": 0.664}}, "r²SCAN with spin–orbit coupling": {"rho_lambda_1e-16_ohm_m2": {"along a": 12.4, "along c": 11.1, "mean": 11.9}, "mean_speed_1e5_m_s": 3.88, "ballistic_conductance_1e15_S_m2": {"(001)": 0.594, "(100)": 0.598, "(110)": 0.587, "(101)": 0.645, "(111)": 0.65}}}, "at_0_K": {"Hall_coefficient_1e-10_m3_C": {"r²SCAN": {"equal_mean_free_paths": {"field along a": -1.07, "field along c": -0.85, "mean": -0.996}, "equal_relaxation_times": {"field along a": 0.607, "field along c": 0.878, "mean": 0.698}}}, "largest_change_of_a_component_with_finer_meshes_and_sheets_in_r²SCAN": {"equal_mean_free_paths": {"1e-10_m3_C": 0.007, "percent_of_the_largest_component": 0.7}, "equal_relaxation_times": {"1e-10_m3_C": 0.001, "percent_of_the_largest_component": 0.1}}}, "copper_calculated_likewise": {"Hall_coefficient_at_295_K_1e-10_m3_C": {"with_the_phonons'_scattering": {"r²SCAN": -0.399, "PBEsol": -0.389, "RPBE": -0.477}, "equal_mean_free_paths": {"r²SCAN": -0.357, "PBEsol": -0.358, "LAK": -0.35, "HSE06": -0.375}, "equal_relaxation_times": {"r²SCAN": -0.452, "PBEsol": -0.453, "LAK": -0.444, "HSE06": -0.472}}, "transverse_magnetoresistance_at_100_T_nm_percent": {"r²SCAN": 0.027, "PBEsol": 0.027, "LAK": 0.027, "HSE06": 0.028}}, "structure_in_r²SCAN": {"conventional_cell": {"lengths_A": [7.6438, 7.6438, 3.6917], "angles_deg": [90.0, 90.0, 90.0]}, "primitive_vectors_A": [[7.6438, 0.0, 0.0], [0.0, 7.6438, 0.0], [0.0, 0.0, 3.6917]], "fractional_sites": [["Y", 0.1708, 0.6708, 0.0], ["Y", 0.8292, 0.3292, 0.0], ["Y", 0.3292, 0.1708, 0.0], ["Y", 0.6708, 0.8292, 0.0], ["Mg", 0.0, 0.0, 0.5], ["Mg", 0.5, 0.5, 0.5], ["Cu", 0.379, 0.879, 0.5], ["Cu", 0.621, 0.121, 0.5], ["Cu", 0.121, 0.379, 0.5], ["Cu", 0.879, 0.621, 0.5]]}, "notes_on_the_results": {"doubts": ["In HSE06 the program warned of a possible lower state, with a gap or unpaired spins, though true metals can get that warning too. None was searched for.", "The mean Hall coefficient's sign depends on the scattering: r²SCAN's for equal paths is the opposite of that for equal times, and so may be wrong.", "In r²SCAN its bands' parts of the mean Hall coefficient for equal paths nearly cancel, so unequal scattering could change even its sign.", "In r²SCAN the Hall tensor's terms change sharply with energy, which our row of energies may not resolve, so at 295 K it may be 10% off or more."]}, "run_times": ["r²SCAN relaxation of the crystal, with a search for lower electronic states, in our DFT code (10 atoms): 92 s on 32 vCPUs (AMD EPYC).", "r²SCAN Fermi sheets at 295 K, with their orbits in a magnetic field, in our DFT code, in which at least one calculation stopped for want of memory: 32 s on 16 vCPUs (AMD EPYC).", "r²SCAN Fermi sheets at 295 K, with their orbits in a magnetic field, in our DFT code (10 atoms): 138 s on 16 vCPUs (Intel Xeon).", "r²SCAN Fermi sheets at 0 K, with their orbits in a magnetic field, in our DFT code, 2 runs (10 atoms): 52 to 106 s each on 16 vCPUs (AMD EPYC 9755, Intel Xeon).", "PBEsol Fermi sheets at 295 K, with their orbits in a magnetic field, in our DFT code, in which at least one calculation stopped for want of memory: 41 s on 16 vCPUs (AMD EPYC).", "PBEsol Fermi sheets at 295 K, with their orbits in a magnetic field, in our DFT code (10 atoms): 61 s on 16 vCPUs (Intel Xeon).", "LAK Fermi sheets at 295 K, with their orbits in a magnetic field, in our DFT code, in which at least one calculation stopped for want of memory: 36 s on 16 vCPUs (AMD EPYC).", "LAK Fermi sheets at 295 K, with their orbits in a magnetic field, in our DFT code (10 atoms): 50 s on 16 vCPUs (AMD EPYC).", "HSE06 Fermi sheets at 295 K, with their orbits in a magnetic field, in our DFT code, in which at least one calculation stopped for want of memory: 68 s on 16 vCPUs (AMD EPYC).", "HSE06 Fermi sheets at 295 K, with their orbits in a magnetic field, in our DFT code (10 atoms): 110 s on 16 vCPUs (AMD EPYC 9755).", "r²SCAN with spin–orbit coupling Fermi sheets at 295 K, with their orbits in a magnetic field, in our DFT code, in which at least one calculation stopped for want of memory: 405 s on 16 vCPUs (Intel Xeon).", "r²SCAN with spin–orbit coupling Fermi sheets at 295 K, with their orbits in a magnetic field, in our DFT code (10 atoms): 174 s on 16 vCPUs (Intel Xeon).", "r²SCAN Fermi sheets at 295 K, for the sum over their triangles, in our DFT code (10 atoms): 528 s on 16 vCPUs (Intel Xeon).", "PBEsol Fermi sheets at 295 K, for the sum over their triangles, in our DFT code, 2 runs (10 atoms): 233 to 485 s each on 16 vCPUs (AMD EPYC).", "LAK Fermi sheets at 295 K, for the sum over their triangles, in our DFT code (10 atoms): 263 s on 16 vCPUs (AMD EPYC).", "HSE06 Fermi sheets at 295 K, for the sum over their triangles, in our DFT code (10 atoms): 750 s on 16 vCPUs (Intel Xeon).", "r²SCAN with spin–orbit coupling Fermi sheets at 295 K, for the sum over their triangles, in our DFT code, in which at least one calculation stopped for want of memory, 2 runs: 61 to 197 s each on 16 vCPUs (AMD EPYC, Intel Xeon).", "r²SCAN with spin–orbit coupling Fermi sheets at 295 K, for the sum over their triangles, in our DFT code, 2 runs (10 atoms): 1,026 to 1,050 s each on 32 vCPUs (AMD EPYC, Intel Xeon)."]}